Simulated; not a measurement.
{"formula": "LaZn2PN4", "space_group": "I-42m", "property": "phonon spectrum", "method": {"name": "harmonic phonons by finite displacements in r²SCAN", "program": "The DFT code for the forces and phonopy 4.13 for the dynamical matrices, with our own scripts for the force constants, their interpolation and the sums", "known_error": "In our tests of r²SCAN on insulators without moments, the highest optical frequency at Γ, without any longitudinal shift, was typically 1.3% from the measured one (91 crystals) and the entropy at 298 K 1.2% (62), with nine in ten within about 6 and 4%, but one soft polar mode was 30% too low. Those tests had phonopy's usual interpolation, and not this one, which hasn't been tested against measurement. It's least sure for the softest sound waves, which it can make too stiff or too soft, and so for the displacements, above all in layers, chains or molecules."}, "notes": ["The force constants are from frozen waves at 4 distinct wavevectors, on a superlattice that is at least 10 Å across.", "The LO–TO splitting is from Born charges and ε∞ found by perturbation theory with r²SCAN.", "The optical frequencies at Γ are without the shift of the longitudinal modes.", "The sums over the modes are given whether or not the crystal survives to each temperature, and leave out anharmonicity and thermal expansion.", "An instability between the calculated wavevectors could be missed, as could a weak one to a uniform strain.", "The Debye temperature is that of a Debye spectrum with the same mean frequency, and can lie far from the usual one, which rests on the sound waves.", "Wavevectors q are in the reciprocal axes of the conventional cell.", "The remaining notes are on the crystal's structure and ground state.", "The gap in r²SCAN is typically 20 to 30% too narrow, by our tests."], "structure": {"cell": {"a": 5.23, "c": 6.98}, "sites": [["La", "2a", 0, 0, 0], ["Zn", "4d", 0, 0.5, 0.25], ["P", "2b", 0, 0, 0.5], ["N", "8i", 0.1849, 0.1849, 0.3655]], "relaxed_in": "r²SCAN", "starting_structure": "a calculated one from the Alexandria database"}, "values": {"has_imaginary_modes": false, "highest_frequency_cm-1": 954, "optical_frequencies_at_gamma_cm-1": [155, 158, 176, 176, 207, 207, 235, 286, 286, 324, 324, 445, 480, 557, 580, 597, 597, 843, 860, 860, 865], "highest_longitudinal_frequency_at_gamma_cm-1": 954, "frequencies_at_zone_boundary_cm-1": {"q = (1/2, 1/2, 0)": [79, 92, 127, 151, 154, 171, 173, 190, 224, 271, 288, 299, 318, 366, 415, 447, 554, 589, 609, 626, 863, 868, 871, 896], "q = (0, 0, 1)": [81, 81, 124, 143, 162, 162, 174, 208, 208, 280, 295, 295, 361, 370, 370, 520, 578, 598, 604, 604, 860, 860, 887, 892], "q = (1/2, 0, 1/2)": [89, 108, 117, 128, 160, 168, 185, 211, 221, 232, 319, 323, 349, 357, 430, 430, 568, 583, 603, 629, 851, 856, 887, 912]}, "dispersion_cm-1": {"(ζ, 0, 0)": {"ζ = 0": [0, 0, 0, 155, 158, 176, 180, 207, 207, 235, 286, 322, 324, 369, 445, 480, 557, 580, 597, 650, 843, 860, 865, 954], "ζ = 1/4*": [52, 61, 106, 147, 147, 182, 186, 196, 202, 241, 297, 328, 334, 360, 440, 460, 558, 577, 597, 648, 844, 863, 867, 943], "ζ = 1/2*": [79, 91, 118, 143, 174, 179, 188, 193, 207, 251, 315, 323, 347, 351, 422, 446, 567, 572, 596, 639, 850, 870, 872, 916], "ζ = 3/4*": [88, 102, 104, 145, 155, 171, 178, 203, 222, 268, 308, 316, 348, 361, 383, 491, 572, 583, 602, 623, 858, 868, 885, 891], "ζ = 1": [81, 81, 124, 143, 162, 162, 174, 208, 208, 280, 295, 295, 361, 370, 370, 520, 578, 598, 604, 604, 860, 860, 887, 892]}, "(ζ, ζ, 0)": {"ζ = 0": [0, 0, 0, 155, 158, 176, 180, 207, 207, 235, 286, 322, 324, 369, 445, 480, 557, 580, 597, 650, 843, 860, 865, 954], "ζ = 1/8*": [46, 48, 74, 146, 152, 183, 184, 201, 204, 240, 290, 320, 334, 363, 442, 469, 555, 579, 601, 647, 844, 861, 866, 948], "ζ = 1/4*": [80, 82, 128, 137, 151, 184, 187, 189, 199, 256, 298, 307, 343, 354, 440, 446, 553, 579, 607, 641, 849, 864, 867, 931], "ζ = 3/8*": [84, 91, 136, 146, 155, 166, 185, 190, 210, 275, 281, 313, 317, 363, 424, 445, 553, 584, 609, 632, 858, 867, 868, 909], "ζ = 1/2": [79, 92, 127, 151, 154, 171, 173, 190, 224, 271, 288, 299, 318, 366, 415, 447, 554, 589, 609, 626, 863, 868, 871, 896]}, "(0, 0, ζ)": {"ζ = 0": [0, 0, 0, 155, 167, 176, 176, 207, 207, 286, 286, 324, 324, 332, 445, 480, 557, 597, 597, 630, 860, 860, 865, 910], "ζ = 1/4*": [47, 47, 58, 153, 164, 166, 166, 210, 210, 293, 293, 321, 329, 329, 454, 458, 568, 598, 598, 626, 860, 860, 869, 906], "ζ = 1/2*": [81, 81, 107, 149, 152, 152, 159, 212, 212, 300, 302, 302, 343, 343, 415, 475, 584, 601, 601, 614, 860, 860, 876, 899], "ζ = 3/4*": [86, 86, 125, 145, 155, 155, 166, 210, 210, 285, 299, 299, 361, 361, 377, 502, 593, 595, 603, 603, 860, 860, 884, 894], "ζ = 1": [81, 81, 124, 143, 162, 162, 174, 208, 208, 280, 295, 295, 361, 370, 370, 520, 578, 598, 604, 604, 860, 860, 887, 892]}}, "density_of_states": {"bin_width_cm-1": 50, "percent_of_modes": [0, 8, 8, 16, 6, 4, 12, 4, 6, 1, 0, 9, 8, 0, 0, 0, 1, 13, 3, 0]}, "mean_frequency_cm-1": 404, "mean_frequency_by_element_cm-1": {"La": 137, "Zn": 182, "P": 544, "N": 546}, "debye_temperature_of_the_mean_frequency_K": 774, "widest_gap_cm-1": 193, "branch_groups": [{"branches": 16, "range_cm-1": [0, 519], "kinetic_energy_percent": {"Zn": 37, "N": 36, "La": 19}}, {"branches": 4, "range_cm-1": [553, 650], "kinetic_energy_percent": {"N": 81, "P": 18}}, {"branches": 4, "range_cm-1": [843, 954], "kinetic_energy_percent": {"N": 77, "P": 23}}], "zero_point_energy_meV_per_atom": 75.1, "vibrational_free_energy_meV_per_atom": {"50 K": 75, "100 K": 73, "200 K": 64, "298 K": 49, "600 K": -34, "1000 K": -198}, "vibrational_entropy_J_per_K_mol_atoms": {"50 K": 1.2, "100 K": 4.7, "200 K": 12.3, "298 K": 18.8, "600 K": 33.1, "1000 K": 45.1}, "isochoric_heat_capacity_J_per_K_mol_atoms": {"50 K": 2.9, "100 K": 7.8, "200 K": 14.2, "298 K": 18.0, "600 K": 22.5, "1000 K": 24.0}, "isochoric_specific_heat_at_298_K_J_per_g_K": 0.403, "mean_on_site_force_constant_N_per_m": {"La": 192, "Zn": 148, "P": 661, "N": 289}, "rms_displacement_along_one_axis_at_298_K_Å": {"La": 0.069, "Zn": 0.073, "P": 0.055, "N": 0.072}, "rms_displacement_along_one_axis_at_0_K_Å": {"La": 0.033, "Zn": 0.04, "P": 0.037, "N": 0.053}, "rms_displacement_by_axis_at_298_K_Å": {"La": {"c": 0.076, "perpendicular to c": 0.065}, "Zn": {"c": 0.082, "perpendicular to c": 0.069}, "P": {"c": 0.059, "perpendicular to c": 0.052}, "N": {"c": 0.081, "perpendicular to c": 0.066}}}, "ground_state": {"method": "r²SCAN", "program": "dft", "energy_above_hull_meV_per_atom": 0, "magnetic_order": "none"}, "notes_on_the_results": {"notes": ["For the interpolation, each force constant, apart from the dipoles' part, which is summed by Ewald's method, is shared among its pair's periodic images, with weights that fall as the seventh power of their distance, and the shares are then adjusted to meet Born and Huang's conditions of rotational invariance and zero stress. That leaves the modes at the superlattice's own wavevectors as they were calculated.", "The zone's boundary is listed only where a wave doubles the cell. The softest mode there has 56% of its kinetic energy on La and 38% on Zn. La moves furthest.", "The dispersion's lines are in the reciprocal axes of the conventional cell, and run from Γ up to the wave that doubles the primitive cell. A point with * is interpolated, which is least sure for the lowest branches, and can make a real mode imaginary, or an imaginary one real. At ζ = 0 the longitudinal modes have their shift for that direction."]}, "run_times": {"this_property": ["r²SCAN single point, 11 runs (8 atoms, 6×6×6 k-mesh): 13 to 24 s each on 4 vCPUs (AMD EPYC), summing to 3.7 min.", "r²SCAN single point, 24 runs (16 atoms, 108 k-points): 8 to 16 s each on 16 vCPUs, summing to 4.9 min.", "r²SCAN DFPT permittivity and Born charges with their ground state (8 atoms, 144 k-points, further k-points of its own for the field's response): 12 s on 4 vCPUs (AMD EPYC).", "phonopy, phonon spectrum and thermal properties from given force constants (8 atoms): 4 s on 4 vCPUs (AMD EPYC).", "phonopy, phonon spectrum and thermal properties from given force constants (8 atoms): 19 s on 1 vCPU (Intel Xeon).", "phonopy, phonon density of states from given force constants (8 atoms): 8 s on 1 vCPU (Intel Xeon).", "phonopy, phonon dispersion from given force constants (8 atoms): 1 s on 1 vCPU (Intel Xeon).", "Together these used 95 vCPU-minutes."]}}